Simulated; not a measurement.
{"material": "amorphous Co₅₈Nb₁₆Si₁₆B₁₀", "nominal_atomic_percent": {"B": 10.0, "Co": 58.0, "Nb": 16.0, "Si": 16.0}, "how_its_cells_were_made": "The learned potential PET-OMat-S 1.0 cooled 4 melts of about 100 atoms (starting temperature 3100 to 3300 K) at 85 to 90 K/ps, with its pressure corrected to DFT's, to 45% of their starting temperature, and then to 300 K in a few ps. VASP, in r²SCAN at one k-point, with collinear spin from a ferromagnetic start, then relaxed each glass's atoms and volume at 0 K. So fast a quench leaves more disorder than a real glass has, and the composition may really crystallise or unmix.", "cell": "Number 1 of 4. One cell's values scatter about the glass's.", "atoms_in_the_cell": {"B": 10, "Co": 58, "Nb": 16, "Si": 16}, "structure": {"method": "A learned potential's quench, relaxed in r²SCAN by VASP.", "cubic_cell_side_angstrom": 10.455, "positions_angstrom": {"B": [[9.71, 8.21, 4.59], [5.39, 4.82, 0.31], [9.63, 0.17, 8.69], [5.73, 0.76, 9.87], [2.78, 5.06, 2.34], [8.0, 8.07, 9.64], [6.19, 3.25, 7.18], [2.31, 1.02, 3.27], [3.86, 10.33, 3.31], [2.28, 6.54, 9.29]], "Co": [[7.62, 10.15, 9.7], [7.36, 5.87, 3.77], [5.71, 7.49, 4.59], [6.58, 2.18, 8.8], [5.04, 1.57, 6.79], [4.08, 3.43, 9.87], [2.44, 7.99, 0.32], [2.55, 7.07, 2.42], [5.68, 10.1, 7.96], [8.35, 2.6, 1.27], [8.88, 9.86, 5.46], [9.27, 4.84, 2.13], [4.45, 8.78, 1.87], [2.52, 10.13, 4.8], [9.77, 7.11, 2.92], [1.0, 5.24, 3.5], [1.5, 1.4, 1.42], [2.13, 7.97, 6.53], [4.44, 3.91, 1.98], [3.41, 3.24, 7.76], [1.1, 1.7, 4.94], [8.03, 4.25, 10.1], [1.91, 4.46, 9.23], [8.81, 8.73, 1.07], [2.76, 5.38, 6.95], [8.23, 3.74, 7.41], [6.83, 4.53, 1.72], [4.69, 3.92, 6.01], [5.84, 10.27, 2.87], [8.13, 7.34, 5.53], [9.04, 2.11, 9.22], [4.63, 9.62, 10.16], [9.17, 2.12, 5.12], [8.32, 0.84, 3.11], [10.28, 1.14, 7.08], [4.5, 7.68, 6.67], [6.7, 6.36, 10.31], [2.42, 1.44, 6.8], [6.2, 2.27, 2.82], [0.0, 3.26, 0.51], [9.22, 6.48, 10.41], [2.27, 9.62, 2.28], [4.28, 5.84, 8.57], [3.38, 5.58, 0.43], [2.47, 3.13, 3.2], [6.16, 7.85, 8.48], [1.28, 7.88, 4.25], [3.83, 1.07, 8.9], [6.04, 2.73, 0.44], [1.37, 10.09, 8.28], [0.65, 6.22, 8.11], [8.43, 8.94, 7.77], [6.12, 4.53, 8.75], [10.17, 7.82, 6.52], [6.84, 0.71, 4.84], [6.87, 3.0, 5.37], [3.28, 8.32, 8.6], [4.96, 9.87, 5.25]], "Nb": [[0.37, 3.58, 6.85], [6.19, 5.73, 6.31], [9.14, 5.02, 5.15], [0.1, 10.2, 3.46], [7.63, 8.7, 3.44], [5.12, 6.47, 2.26], [4.35, 1.86, 4.39], [4.09, 1.3, 1.38], [0.86, 5.76, 0.87], [7.8, 1.0, 7.13], [1.26, 1.97, 9.14], [8.39, 6.3, 8.05], [9.84, 0.54, 0.66], [3.46, 5.73, 4.54], [0.1, 8.34, 9.29], [0.08, 2.82, 3.0]], "Si": [[3.63, 8.3, 4.09], [10.04, 4.45, 9.12], [2.48, 3.49, 5.45], [5.68, 4.34, 3.89], [6.71, 8.89, 6.24], [0.54, 8.37, 1.53], [6.52, 8.64, 0.8], [8.03, 3.39, 3.44], [2.31, 10.22, 10.39], [1.0, 6.04, 5.72], [0.71, 9.85, 6.04], [3.49, 9.97, 7.0], [4.64, 7.35, 10.25], [7.05, 0.73, 1.17], [2.31, 3.45, 0.91], [7.85, 6.64, 1.74]]}}, "density": {"method": "The volume that VASP's r²SCAN gave after the learned potential's quench.", "known_error": "Against 31 measured amorphous metals it was 3% high on average, and its root-mean-square error in a change was 9%.", "g_per_cm3": 7.94}}